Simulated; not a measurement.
{"material": "amorphous SiO₂/largely crystalline HfO₂ with an oxide layer of 75% Tm and 25% In", "family": "dipole layers between amorphous silica and largely crystalline hafnia", "design": {"dopant": "Tm", "codopant": "In", "share": 25}, "added_cations_1e14_per_cm2": {"In": 1.81, "Tm": 5.44}, "method": "Learned potentials made this structure. NEP89 quenched the two films, and PET-MAD relaxed them, and then, with every mass set to 25 u, melted the middle of the stack at 5000 K, held it at 3200 K for 4.5 ps, cooled it to 1400 K in 9 ps and then to 100 K, and relaxed it. r²SCAN in our DFT code at 500 eV (PAW, Γ point, dipole correction) then relaxed it for up to 12 steps, towards 0.12 eV/Å. Atoms tagged 0 stayed where the potentials put them, and those tagged 2 moved as one body. The undoped stacks' and crystalline oxides' values were calculated beforehand in our DFT code, with the same PAW files. A threshold shift is the vacuum step of a blank, which is the same stack with a layer of HfO₂, less this stack's. The learned potential is poor for open 4f shells, so it melted Lu in place of Tm, and only the DFT relaxation tells the two apart. There Tm is trivalent, with its 4f electrons held in the core, so their levels are left out of the gap.", "check_against_measurements": "This method missed its check: for six elements, differences between mean shifts were 0.32 V off, where 0.25 was allowed and predicting no change gives 0.44. That supports a large change's direction, and not its size. The other quantities are unchecked. No measured shift was compared for In. No measured shift was compared for Tm.", "limits": "There is no silicon channel, gate metal or fixed charge, and the layer was put at the interface by hand. The potentials have no explicit long-range electrostatics. PET-MAD's energies favour large dipoles more than r²SCAN's do, so it probably exaggerates differences between layers. The slab's free faces can set its gap. The melt's height is fixed by an assumed volume for each oxide, which the added thickness mostly repeats.", "note": "This is one small glass. Its step scatters from glass to glass by 0.6 to 1.2 V, depending on the layer, so only the mean of many is a prediction. A state's shares are as our DFT code divides it among the atoms, and another division would give other shares.", "caution": "Some of these results are doubtful; see the notes after them.", "zero_of_the_shifts": "The blank only adds HfO₂ to HfO₂, which should shift nothing, yet its vacuum step lies 0.26 ± 0.05 V from that of the stack with no layer, for an unknown cause. So the zero of these shifts is unsure by about that much, and those from the blank were mostly more negative than the measured ones. This layer's mean shift is negative from the blank and positive from the stack with no layer, so the calculation doesn't show which way it moves a threshold.", "threshold_shift_of_all_cells_V": {"mean": -0.171, "standard_error": 0.075, "cells": 128, "mean_from_the_stack_with_no_layer": 0.094}, "r2SCAN": {"vacuum_step_hafnia_less_silica_eV": -1.298, "slab_gap_eV": 3.708, "highest_filled_state_shares": {"O": 0.94, "Si": 0.0, "Hf": 0.03, "Tm": 0.02, "In": 0.01}, "lowest_empty_state_shares": {"O": 0.4, "Si": 0.0, "Hf": 0.59, "Tm": 0.0, "In": 0.0}, "threshold_shift_V": -0.294, "largest_force_left_eV_per_angstrom": 0.068, "dopants": {"In": {"effective_coordination_number": 4.05, "oxygen_bond_angstrom": 2.07, "share_of_its_oxygens_on_Si": 0.38, "share_of_its_oxygens_on_Hf": 0.75}, "Tm": {"effective_coordination_number": 5.29, "oxygen_bond_angstrom": 2.229, "share_of_its_oxygens_on_Si": 0.1, "share_of_its_oxygens_on_Hf": 0.97}}, "Si_O_Si_bridges": 45, "oxygens_on_one_Si": 6, "O_O_bonds": 0}, "structure_from_the_learned_potentials": {"cell_angstrom": [10.5, 10.5, 29.0], "elements": "O O O Si O O Si O O Si Si Si O O Si Si O Si O Si O Si Si Si O O Si O Si O O O Si Si O O Si O O Si O O Si O O O O O O O O O O Si O Si Si O O Si O O O O O O O O Si O O O O O O O Hf Hf Hf Hf Hf Hf O Hf O Hf O O O O Hf O Hf O O O Hf O O Hf O O O O O O Hf Hf O O O O Hf Hf O O O O O O O O O O Hf O O O O O Hf Hf Hf Hf O Hf O Hf O O O O O Hf Tm O Tm O O Tm O O O O In O Tm O O Tm O O In Tm", "tags": "10010000100000111011110111110010001010000100001011110011000110000111010121122221211111121222112222112211111121212121211121222121221122221212122111111111111111111111", "positions_angstrom": [[3.7, 7.222, 14.887], [1.394, 6.51, 7.363], [8.62, 4.161, 5.105], [0.503, 6.605, 10.973], [8.257, 10.079, 8.645], [5.277, 7.773, 5.577], [3.845, 8.242, 6.145], [9.301, 0.424, 6.544], [5.195, 8.218, 10.116], [4.896, 7.31, 8.856], [1.675, 0.043, 8.731], [8.517, 4.153, 8.233], [9.757, 8.275, 7.277], [2.667, 0.768, 7.694], [8.514, 10.272, 10.228], [7.054, 2.372, 11.256], [6.277, 1.905, 12.609], [6.628, 7.547, 6.431], [4.222, 5.945, 9.476], [3.424, 10.467, 11.476], [3.783, 2.133, 9.622], [5.912, 6.534, 12.611], [4.367, 3.67, 6.148], [5.935, 9.014, 11.296], [8.152, 1.279, 10.758], [9.782, 5.68, 11.558], [8.286, 5.182, 11.123], [0.763, 7.837, 11.971], [2.022, 5.938, 5.98], [6.277, 7.185, 7.998], [3.034, 9.24, 12.478], [3.202, 4.806, 6.014], [3.911, 0.792, 6.683], [8.727, 9.536, 7.195], [6.27, 2.624, 9.801], [3.847, 7.892, 7.749], [1.516, 8.846, 12.951], [3.892, 2.138, 5.725], [4.679, 3.568, 7.737], [0.535, 7.675, 8.083], [0.061, 2.708, 6.274], [7.858, 3.729, 11.664], [7.195, 4.681, 5.776], [7.486, 8.92, 6.363], [1.434, 8.998, 8.327], [0.747, 5.16, 5.263], [0.752, 10.26, 13.179], [3.81, 9.864, 5.902], [0.04, 7.099, 9.51], [7.47, 9.297, 11.002], [10.025, 10.103, 10.676], [3.283, 1.485, 12.136], [7.202, 4.192, 7.314], [10.064, 4.243, 5.925], [5.873, 7.773, 16.155], [3.53, 5.533, 10.901], [5.148, 2.332, 8.666], [7.341, 6.294, 5.714], [0.371, 0.977, 8.53], [2.877, 2.573, 10.89], [2.402, 10.434, 10.214], [2.702, 7.331, 5.391], [9.688, 4.899, 7.376], [8.979, 2.593, 8.35], [5.714, 4.137, 5.298], [3.556, 3.97, 11.352], [7.124, 6.228, 11.557], [8.282, 5.03, 9.527], [9.943, 1.676, 7.398], [4.429, 6.193, 12.053], [5.21, 1.019, 7.679], [5.024, 10.352, 11.31], [9.958, 0.915, 23.895], [1.215, 5.247, 17.123], [1.417, 8.276, 14.47], [1.209, 3.308, 21.879], [2.962, 4.726, 22.36], [1.209, 2.063, 23.466], [8.215, 7.308, 23.47], [1.144, 5.366, 19.179], [6.461, 4.727, 22.359], [8.286, 3.676, 19.695], [9.16, 1.815, 13.296], [8.188, 0.34, 19.532], [8.814, 3.896, 17.818], [10.45, 9.636, 15.119], [6.131, 5.005, 17.179], [8.22, 8.557, 21.887], [8.617, 9.899, 14.533], [1.211, 5.836, 22.079], [9.962, 9.972, 22.373], [1.212, 8.558, 21.886], [1.192, 1.974, 20.109], [1.184, 7.382, 18.718], [9.965, 8.604, 23.849], [2.96, 8.606, 23.843], [8.21, 2.061, 23.465], [2.958, 3.358, 23.835], [5.854, 8.191, 12.707], [5.084, 5.931, 15.674], [9.959, 3.357, 23.84], [4.71, 0.588, 22.076], [9.855, 9.818, 20.286], [3.697, 0.512, 15.065], [6.424, 10.142, 20.304], [2.958, 9.407, 20.323], [4.808, 9.172, 19.63], [2.839, 3.985, 16.912], [4.712, 5.84, 22.072], [5.348, 7.495, 19.038], [6.458, 3.357, 23.831], [2.875, 5.128, 20.101], [2.958, 9.974, 22.369], [4.526, 9.074, 15.24], [2.965, 6.163, 23.888], [4.503, 0.421, 18.521], [8.212, 0.584, 22.08], [9.583, 1.924, 19.535], [4.237, 3.25, 18.261], [1.828, 2.483, 16.194], [2.96, 0.918, 23.891], [3.198, 9.008, 16.84], [1.208, 0.586, 22.082], [4.708, 3.314, 21.876], [6.46, 9.975, 22.368], [6.541, 4.587, 20.191], [6.462, 6.164, 23.887], [0.555, 0.344, 16.487], [8.216, 3.308, 21.878], [8.213, 5.837, 22.076], [7.627, 1.19, 14.337], [4.832, 2.023, 19.655], [4.709, 2.064, 23.46], [4.713, 7.31, 23.466], [9.961, 6.162, 23.892], [9.962, 4.723, 22.364], [6.956, 2.082, 19.202], [1.212, 7.309, 23.471], [6.157, 2.456, 15.185], [6.463, 8.606, 23.84], [3.071, 1.808, 20.48], [4.711, 8.562, 21.884], [6.458, 0.917, 23.889], [1.112, 9.06, 19.72], [4.922, 5.497, 19.029], [7.991, 10.002, 17.884], [4.432, 2.27, 14.091], [1.954, 5.888, 10.864], [6.191, 5.805, 13.992], [2.684, 0.578, 16.989], [9.992, 4.776, 20.223], [8.54, 1.895, 16.026], [6.236, 10.148, 15.077], [1.281, 2.534, 10.885], [10.445, 1.266, 11.862], [9.822, 8.166, 16.219], [10.323, 2.32, 17.083], [3.631, 5.932, 17.254], [1.378, 0.374, 18.882], [1.992, 7.244, 16.393], [1.344, 3.293, 18.674], [3.91, 4.107, 15.217], [7.092, 3.239, 16.801], [7.696, 8.844, 16.192]]}, "structure_after_r2SCAN": {"cell_angstrom": [10.5, 10.5, 29.0], "elements": "O O O Si O O Si O O Si Si Si O O Si Si O Si O Si O Si Si Si O O Si O Si O O O Si Si O O Si O O Si O O Si O O O O O O O O O O Si O Si Si O O Si O O O O O O O O Si O O O O O O O Hf Hf Hf Hf Hf Hf O Hf O Hf O O O O Hf O Hf O O O Hf O O Hf O O O O O O Hf Hf O O O O Hf Hf O O O O O O O O O O Hf O O O O O Hf Hf Hf Hf O Hf O Hf O O O O O Hf Tm O Tm O O Tm O O O O In O Tm O O Tm O O In Tm", "tags": "10010000100000111011110111110010001010000100001011110011000110000111010121122221211111121222112222112211111121212121211121222121221122221212122111111111111111111111", "positions_angstrom": [[3.813, 7.864, 14.934], [1.394, 6.51, 7.363], [8.62, 4.161, 5.105], [0.538, 6.639, 10.994], [8.257, 10.079, 8.645], [5.277, 7.773, 5.577], [3.845, 8.242, 6.145], [9.301, 0.424, 6.544], [5.182, 8.269, 10.083], [4.896, 7.31, 8.856], [1.675, 0.043, 8.731], [8.517, 4.153, 8.233], [9.757, 8.275, 7.277], [2.667, 0.768, 7.694], [8.531, 10.304, 10.215], [7.08, 2.423, 11.21], [6.292, 2.015, 12.572], [6.628, 7.547, 6.431], [4.247, 5.957, 9.519], [3.438, 10.548, 11.455], [3.803, 2.179, 9.629], [5.972, 6.67, 12.613], [4.367, 3.67, 6.148], [5.933, 9.101, 11.233], [8.162, 1.318, 10.718], [9.802, 5.726, 11.561], [8.308, 5.243, 11.101], [0.793, 7.89, 11.973], [2.022, 5.938, 5.98], [6.277, 7.185, 7.998], [3.064, 9.306, 12.43], [3.202, 4.806, 6.014], [3.911, 0.792, 6.683], [8.727, 9.536, 7.195], [6.29, 2.66, 9.764], [3.847, 7.892, 7.749], [1.545, 8.944, 12.91], [3.892, 2.138, 5.725], [4.679, 3.568, 7.737], [0.535, 7.675, 8.083], [0.061, 2.708, 6.274], [7.868, 3.787, 11.616], [7.195, 4.681, 5.776], [7.486, 8.92, 6.363], [1.434, 8.998, 8.327], [0.747, 5.16, 5.263], [0.819, 10.395, 13.05], [3.81, 9.864, 5.902], [0.084, 7.096, 9.52], [7.476, 9.342, 10.967], [10.041, 10.136, 10.652], [3.282, 1.555, 12.119], [7.202, 4.192, 7.314], [10.064, 4.243, 5.925], [6.058, 8.234, 16.149], [3.574, 5.578, 10.962], [5.148, 2.332, 8.666], [7.341, 6.294, 5.714], [0.371, 0.977, 8.53], [2.909, 2.64, 10.888], [2.396, 10.492, 10.207], [2.702, 7.331, 5.391], [9.688, 4.899, 7.376], [8.979, 2.593, 8.35], [5.714, 4.137, 5.298], [3.626, 4.007, 11.426], [7.15, 6.287, 11.551], [8.3, 5.075, 9.504], [9.943, 1.676, 7.398], [4.481, 6.246, 12.106], [5.21, 1.019, 7.679], [5.032, 10.444, 11.228], [9.963, 1.595, 23.874], [1.24, 5.92, 17.156], [1.374, 8.464, 14.45], [1.214, 3.988, 21.858], [2.966, 5.405, 22.34], [1.213, 2.742, 23.446], [8.219, 7.987, 23.449], [1.13, 6.015, 19.206], [6.465, 5.406, 22.339], [8.26, 4.294, 19.678], [9.236, 1.976, 13.154], [8.213, 1.0, 19.612], [8.828, 4.305, 17.798], [10.53, 9.994, 15.01], [6.206, 5.565, 17.14], [8.225, 9.236, 21.867], [8.656, 10.248, 14.584], [1.215, 6.516, 22.059], [9.966, 10.651, 22.352], [1.217, 9.237, 21.866], [1.206, 2.658, 20.126], [1.233, 8.038, 18.752], [9.969, 9.284, 23.829], [2.965, 9.285, 23.822], [8.215, 2.74, 23.444], [2.963, 4.038, 23.814], [5.886, 8.311, 12.651], [5.103, 6.462, 15.666], [9.964, 4.036, 23.82], [4.714, 1.267, 22.055], [9.878, 10.452, 20.29], [3.836, 1.042, 15.076], [6.502, 10.609, 20.264], [2.931, 10.13, 20.287], [4.794, 9.817, 19.626], [2.779, 4.573, 16.922], [4.716, 6.52, 22.051], [5.316, 8.155, 18.975], [6.462, 4.037, 23.81], [2.887, 5.813, 20.104], [2.963, 10.654, 22.348], [4.687, 9.616, 15.428], [2.97, 6.843, 23.868], [4.558, 1.107, 18.562], [8.217, 1.263, 22.06], [9.593, 2.572, 19.691], [4.198, 3.93, 18.292], [1.772, 3.006, 16.353], [2.964, 1.597, 23.87], [3.365, 9.579, 16.991], [1.212, 1.265, 22.061], [4.712, 3.993, 21.856], [6.464, 10.654, 22.348], [6.547, 5.269, 20.17], [6.466, 6.843, 23.867], [0.766, 0.721, 16.275], [8.22, 3.988, 21.858], [8.217, 6.516, 22.056], [7.718, 1.581, 14.308], [4.825, 2.732, 19.687], [4.713, 2.743, 23.44], [4.718, 7.989, 23.446], [9.965, 6.841, 23.872], [9.966, 5.403, 22.344], [6.932, 2.662, 19.531], [1.216, 7.988, 23.45], [6.29, 3.03, 14.984], [6.467, 9.285, 23.82], [3.071, 2.419, 20.511], [4.716, 9.242, 21.864], [6.462, 1.596, 23.868], [1.115, 9.75, 19.667], [4.922, 6.127, 19.004], [8.386, 10.932, 17.82], [4.501, 2.779, 14.015], [1.996, 5.916, 10.933], [6.25, 6.042, 14.045], [2.791, 1.168, 16.974], [9.945, 5.46, 20.201], [8.717, 2.527, 15.799], [6.391, 10.712, 15.359], [1.321, 2.667, 10.81], [10.488, 1.367, 11.726], [9.979, 8.672, 16.338], [10.306, 2.494, 17.203], [3.676, 6.5, 17.217], [1.277, 1.1, 18.77], [2.017, 7.848, 16.482], [1.334, 3.978, 18.724], [3.903, 4.598, 15.244], [7.327, 4.017, 16.419], [7.857, 9.392, 16.387]]}, "notes_on_the_results": {"known_limit": "Where our DFT code holds a lanthanide's 4f shell in the core, it uses pslibrary's PAW files with an added f projector. That projector was set by agreement with VASP, so a repeat in VASP isn't wholly independent. "}, "run_times": ["melt and quench of 2 cells with the learned potential PET-MAD, 64 runs (164 atoms): 2,062 to 6,628 s each on 4 vCPUs (AMD EPYC, Intel Xeon).", "r²SCAN relaxation in our DFT code, 128 runs (164 atoms): 166 to 1,168 s each on 16 vCPUs (AMD EPYC, Intel Xeon).", "HSE06 single point in our DFT code, 4 runs (164 atoms): 522 to 1,091 s each on 16 vCPUs (AMD EPYC, Intel Xeon)."]}